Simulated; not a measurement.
{"formula": "VRuSb", "space_group": "F-43m", "property": "point defect", "of": {"defect": "Sb vacancy"}, "method": {"name": "r²SCAN supercell at one k-point, searched from several starting structures in PBEsol, corrected for its size, and set against HSE06's band edges", "program": "VASP 6.6.1, with our DFT code for the band edges and the permittivity, and pydefect 0.10.1 for the correction"}, "caution": "Some of these results are doubtful; see the notes after them.", "structure": {"cell": {"a": 6.007}, "sites": [["V", "4a", 0, 0, 0], ["Ru", "4c", 0.25, 0.25, 0.25], ["Sb", "4b", 0.5, 0.5, 0.5]], "relaxed_in": "r²SCAN", "starting_structure": "a calculated one from the Materials Project"}, "values": {"host_band_gap_eV": 1.16, "stable_charges": null, "transition_levels": [{"charges": "+3/+1", "above_valence_band_eV": 0.22, "below_conduction_band_eV": 0.94}, {"charges": "+1/0", "above_valence_band_eV": null, "below_conduction_band_eV": null}], "formation_energy_with_fermi_level_at_valence_band_top_eV": {"+3": 3.15, "+1": 3.59, "0": null}, "formation_energy_with_fermi_level_in_mid_gap_eV": 4.17, "growth_for_these_energies": {"favours_the_defect": "most", "chemical_potentials_from_elements_at_0_K_eV": {"Sb": -0.3}, "in_equilibrium_with": ["the phases into which the crystal would decompose, in its place", "solid RuSb₂ from the Materials Project", "solid V₂Ru from OQMD", "solid V₅Ru₃ from Alexandria"]}, "opposite_growth": {"chemical_potentials_from_elements_at_0_K_eV": {"Sb": -0.21}, "in_equilibrium_with": ["the phases into which the crystal would decompose, in its place", "solid RuSb₂ from the Materials Project", "solid V₂Ru from OQMD", "solid VSb from the Materials Project"], "adds_to_formation_energy_eV": 0.09}}, "ground_state": {"method": "r²SCAN", "program": "our DFT code", "energy_above_hull_meV_per_atom": 14, "magnetic_order": "none"}, "notes_on_the_results": {"notes": ["Charges from +3 to −1 were calculated, in a supercell of 48 atoms whose images lie 10.4 Å apart. There, at one mean-value k-point, away from Γ, VASP relaxed 13 defect structures with PBEsol, and then, with r²SCAN, the best at each charge that the defect held. A relaxation stops, often at its first step in the second functional, once it is predicted to gain under 4 meV more in the first or 8 meV in the second, and that gain is counted. One that runs out of steps may have up to 50 meV left. The size correction (after Kumagai and Oba) uses a static permittivity of 49.", "Aligned by the mean electrostatic potential, HSE06's valence-band top lies 0.28 eV below r²SCAN's, and its conduction-band bottom 0.45 eV above r²SCAN's, whose gap is 0.44 eV with the supercell's settings. These values leave out spin–orbit coupling, which narrows the ground state's gap by 0.03 eV. Unless it is said below, a deep level stays put while those edges move, so its depth changes by that edge's shift.", "The level (+3/+1) is where those two charges cross, but the charge +2 may be stable between them, since not every starting structure settled in the search for a distortion that traps its electron. The charge of +1 may not be stable at all, since the state at a charge of +2 may lie lower. The level (+1/0) isn't settled: at a charge of 0, its electron might trap itself in so polar a crystal, and no distortion that would trap it was calculated. It isn't known whether the defect can turn negative.", "At a charge of +1, its 4 nearest Ru (at first 2.60 Å away) move about 0.35 Å inwards, and its 6 nearest V (at first 3.00 Å away) move by under 0.05 Å on average. At a charge of +3, its 4 nearest Ru (at first 2.60 Å away) move by 0.2 to 0.8 Å inwards, and its 6 nearest V (at first 3.00 Å away) move by under 0.05 Å on average.", "These energies put the crystal 14 meV per atom above its competing phases of other formulas, which is within the functional's error, so it is taken as level with them, which narrows the chemical potentials' range or fixes them.", "Not every starting structure settled in the search for a distortion that traps an electron at a charge of +3, so a lower state at a charge of +2 may have been missed.", "These further numbers aren't settled. States at a charge of +2 and 0 aren't counted, since a carrier might trap itself more deeply. If they are counted, then by r²SCAN's own states, at +3, +2, +1, 0 and −1, the metastable (+3/+2) lies 0.57 eV above the valence-band top, and (+1/0) lies 0.49 eV below the conduction-band bottom. A carrier in a wide orbital is counted from its band edge there, and moves with it from r²SCAN to HSE06. The energy of so spread a hole depends on the cell. At its one k-point, the perfect crystal's highest filled level lies 0.25 eV below the valence-band top.", "A separate search, for the crystal's doping limits, found this defect lower, with a formation energy at the valence-band top of 6.20 eV at a charge of −2 and 6.81 eV at −3. So which charges are stable isn't settled, nor is any level or energy that this undercuts.", "These numbers aren't settled, and are only for information. The charges that came out stable are +3, +1 and 0. With the Fermi level at the valence-band top, the formation energy came out at 4.75 eV or less at a charge of 0 and 6.06 eV at −1. A bound isn't a run's energy, but that of the next charge with a weakly bound carrier added.", "The level (+3/+1) lies inside r²SCAN's own valence band, and would leave the gap if it moved with that edge to HSE06's.", "The remaining notes are on the crystal's structure and ground state.", "In r²SCAN, a gap as narrow as this crystal's is often half the real one, or less."], "on_the_method": {"known_error": "This sort of defect wasn't checked systematically, but donors' levels deeper than 0.1 eV were 0.4 eV from measured ones on average, and anion vacancies' 0.6 eV; formation energies were 0.5 eV off for Schottky and Frenkel pairs, nearly all in halides, and a like calculation of neutral oxygen vacancies was 0.8 eV off."}}, "run_times": {"this_property": ["Our DFT code, r²SCAN single point (3 atoms, 6×6×6 k-mesh): 3 s on 4 vCPUs (AMD EPYC).", "Our DFT code, HSE06 single point with band energies (3 atoms, 7×7×7 k-mesh, bands at 7 k-points): 32 s on 16 vCPUs (AMD EPYC).", "Our DFT code, r²SCAN single point with band energies (3 atoms, 7×7×7 k-mesh, bands at 4 k-points): 3 s on 4 vCPUs (AMD EPYC).", "Our DFT code, r²SCAN DFPT Γ-point phonons, permittivity and Born charges with their ground state (3 atoms, 432 k-points, further k-points of its own for the field's response): 19 s on 4 vCPUs (AMD EPYC).", "pydefect, finite-size charge corrections, 14 runs: 1 to 2 s each on 4 vCPUs, summing to 15 s.", "Its runs, timed or not, include those on the perfect crystal, and any on an element, but not those behind its hull of competing phases."]}}